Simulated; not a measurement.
{"material": "amorphous C₃₆Si₂₉H₂₆N₉ at 1.934 g/cm³", "family": "covalent amorphous films", "design": {"base": "C", "second": "Si", "second_percent": 29, "third": "N", "third_percent": 9, "fourth": "H", "fourth_percent": 26, "packing": 77}, "nominal_atomic_percent": {"C": 36.0, "H": 26.0, "N": 9.0, "Si": 29.0}, "method": "One cell of this glass, which learned potentials quenched from the melt and DFT then relaxed. One cell's values scatter about the glass's. Springs hindered gas molecules from forming while it was hot, and where there is Si they also hinder any O from bonding to C or H. The density is an input. So fast a quench leaves far more dangling bonds than a real film has, and the composition may really crystallise or unmix. VASP then calculated the cells in r²SCAN+rVV10 at one k-point, without spin. A cell counts as relaxed if no force is over 0.15 eV/Å. A learned potential proposes how the ions follow a strain or a field, and directions in which it slides are pinned. That can leave one cell's modulus a fifth too high. The moduli are Voigt's averages, an upper bound. Neighbours are counted within 0.4 Å of the sum of their covalent radii but not across four-membered rings, and their means are over the atoms other than hydrogen. The mean bond length averages each kind of bond's median, and leaves out bonds to hydrogen. The formation energy is from the elements' crystals and molecules, whose runs had their own cutoff and k-meshes, with no correction. The electrons' responses are plain r²SCAN's. The spectrum is of independent electrons on a finer mesh, with the empty bands raised by HSE06's shift. The index is at 633 nm, from ε∞ in a finite field, with that spectrum's dispersion. A defect's absorption can pull a cell's index below √ε∞.", "check_against_measurements": {"summary": "Against measurements on deposited films, at their measured densities, this method's mean error, and its root-mean-square error in a change, were: Young's modulus 15% high and 31% (9 cases, and 4 with no value); index 31% high and 76% (10 cases, and 7 with no value); dielectric constant κ 4% low and 23% (13 cases, and 1 with no value). Over amorphous materials of all sorts, they were 1% high and 2% for 50 bond lengths, and 1% high and 13% for 53 coordination numbers. The index did no better than predicting no change. No formation energy or thermal conductivity was compared.", "properties": {"Young's modulus": {"bar": "missed, with an error in a change of 31%, against a bar of 22% and 143% for predicting no change", "least_change_taken_as_resolved": "37%"}, "dielectric constant κ": {"bar": "missed, with an error in a change of 23%, against a bar of 15% and 40% for predicting no change", "least_change_taken_as_resolved": "27%"}, "mean bond length": {"bar": "missed, with an error in a change of 2.7% among films, against a bar of 2% and 22% for predicting no change", "least_change_taken_as_resolved": "4%"}, "mean coordination number": {"bar": "missed, with an error in a change of 13% (15% among films), against a bar of 10% and 69% for predicting no change", "least_change_taken_as_resolved": "17%"}}, "failed": {"refractive index": "an error in a change of 76%, against a bar of 3.5% and 18% for predicting no change"}}, "atoms_in_the_cell": {"C": 45, "H": 33, "N": 11, "Si": 36}, "density_g_per_cm3": 1.934, "youngs_modulus_gpa": 109.094, "mean_coordination": 3.728, "mean_bond_length_angstrom": 1.838, "formation_energy_ev_per_atom": 0.011, "pressure_gpa": -3.46, "bulk_modulus_gpa": 56.883, "shear_modulus_gpa": 46.212, "failures": [], "structure_from_the_learned_potential": {"cubic_cell_side_angstrom": 11.429, "positions_angstrom": {"C": [[2.549, 8.881, 3.792], [1.0, 4.691, 1.1], [8.626, 1.958, 8.905], [8.102, 3.256, 8.124], [1.798, 7.39, 1.586], [5.864, 4.481, 6.6], [4.962, 4.928, 9.496], [9.427, 3.398, 2.163], [3.72, 7.728, 6.969], [6.514, 4.278, 3.569], [9.911, 5.737, 7.708], [2.764, 10.53, 11.308], [7.262, 6.866, 4.901], [10.974, 10.664, 10.436], [11.294, 7.792, 10.606], [1.301, 5.277, 11.168], [3.098, 4.3, 3.281], [8.235, 0.496, 3.12], [10.913, 0.782, 1.752], [5.969, 7.633, 4.784], [7.306, 6.407, 8.487], [10.703, 5.941, 3.514], [2.837, 7.482, 9.881], [10.844, 0.238, 6.936], [10.999, 3.088, 7.867], [7.471, 4.037, 10.989], [8.429, 7.486, 5.647], [2.527, 0.67, 8.053], [8.651, 3.925, 5.238], [7.344, 6.74, 3.331], [7.587, 5.275, 2.865], [2.034, 1.966, 0.859], [10.495, 3.034, 10.977], [5.95, 7.455, 3.27], [3.491, 0.39, 3.288], [1.295, 9.621, 8.402], [4.805, 10.55, 5.806], [2.311, 5.59, 3.669], [9.852, 5.373, 9.245], [4.391, 4.248, 0.921], [11.182, 0.542, 10.085], [1.781, 10.544, 1.063], [4.852, 6.68, 2.541], [9.551, 8.952, 7.997], [0.366, 0.682, 3.056]], "H": [[7.339, 10.12, 7.028], [8.315, 10.84, 3.014], [1.859, 8.531, 4.577], [6.045, 8.421, 2.757], [9.362, 7.172, 5.173], [10.04, 9.566, 4.165], [3.221, 9.541, 11.199], [10.509, 8.515, 2.035], [3.035, 3.553, 4.078], [2.437, 1.754, 8.095], [0.503, 3.121, 7.301], [7.006, 7.068, 9.308], [7.498, 0.771, 0.471], [4.989, 6.874, 1.469], [6.208, 8.601, 7.207], [10.944, 5.951, 7.397], [2.02, 5.593, 4.72], [11.061, 6.096, 4.537], [8.657, 7.436, 10.672], [4.36, 0.074, 2.704], [8.76, 9.39, 8.632], [5.56, 2.232, 8.334], [8.127, 7.384, 2.915], [10.147, 6.848, 3.263], [3.63, 11.175, 0.076], [4.03, 5.239, 0.566], [10.988, 8.372, 0.055], [3.772, 1.311, 3.806], [2.78, 1.663, 0.118], [8.36, 8.559, 5.466], [7.915, 1.13, 8.79], [3.003, 7.409, 6.202], [4.865, 4.337, 6.175]], "N": [[3.907, 10.014, 8.733], [6.432, 1.905, 5.912], [7.824, 10.749, 6.386], [8.36, 1.292, 0.464], [1.66, 10.977, 5.461], [11.129, 9.311, 2.092], [9.699, 5.604, 0.672], [7.415, 0.953, 4.017], [1.133, 4.75, 9.989], [4.247, 6.557, 7.67], [10.272, 10.171, 4.942]], "Si": [[3.645, 6.101, 9.217], [1.456, 9.073, 2.181], [4.191, 11.239, 7.561], [4.86, 4.764, 2.711], [6.443, 2.889, 7.334], [5.186, 8.651, 6.117], [2.441, 10.803, 9.43], [7.276, 2.693, 4.571], [1.982, 0.615, 2.209], [8.766, 7.204, 7.477], [11.098, 9.145, 9.233], [0.091, 11.385, 4.729], [9.884, 6.59, 10.659], [9.463, 3.958, 6.996], [8.694, 2.463, 10.705], [9.311, 4.59, 3.589], [1.174, 11.068, 7.149], [8.059, 4.81, 9.29], [1.6, 7.134, 11.139], [0.912, 5.938, 2.482], [11.094, 3.998, 9.5], [11.301, 10.578, 0.909], [5.588, 4.206, 10.926], [9.59, 10.351, 6.542], [8.275, 4.696, 1.195], [2.575, 3.635, 1.509], [9.26, 1.538, 1.929], [10.458, 1.373, 8.359], [10.653, 4.147, 0.968], [0.216, 1.677, 0.157], [3.105, 7.202, 2.974], [2.877, 8.599, 8.444], [6.571, 0.206, 5.553], [6.98, 5.045, 5.264], [3.144, 10.538, 4.601], [5.696, 5.67, 7.963]]}}, "structure_relaxed_by_dft": {"cubic_cell_side_angstrom": 11.429, "positions_angstrom": {"C": [[2.598, 8.879, 3.786], [1.005, 4.701, 1.111], [8.633, 1.949, 8.925], [8.116, 3.256, 8.147], [1.82, 7.387, 1.585], [5.863, 4.46, 6.618], [4.946, 4.949, 9.502], [9.421, 3.405, 2.143], [3.656, 7.746, 6.968], [6.524, 4.264, 3.591], [9.909, 5.755, 7.696], [2.751, 10.556, 11.314], [7.273, 6.848, 4.914], [10.946, 10.681, 10.434], [11.295, 7.81, 10.623], [1.308, 5.291, 11.157], [3.094, 4.295, 3.295], [8.247, 0.498, 3.132], [10.902, 0.774, 1.744], [5.915, 7.556, 4.805], [7.301, 6.4, 8.479], [10.705, 5.932, 3.531], [2.823, 7.506, 9.9], [10.813, 0.244, 6.967], [11.005, 3.102, 7.864], [7.48, 4.065, 10.987], [8.419, 7.518, 5.644], [2.484, 0.7, 8.029], [8.674, 3.896, 5.234], [7.356, 6.741, 3.342], [7.597, 5.283, 2.874], [2.006, 1.983, 0.848], [10.492, 3.07, 10.96], [5.954, 7.444, 3.273], [3.482, 0.418, 3.292], [1.264, 9.629, 8.407], [4.817, 10.577, 5.828], [2.326, 5.607, 3.693], [9.864, 5.399, 9.24], [4.404, 4.221, 0.932], [11.195, 0.564, 10.087], [1.781, 10.555, 1.073], [4.883, 6.664, 2.522], [9.54, 8.952, 8.003], [0.347, 0.715, 3.055]], "H": [[7.327, 9.998, 6.94], [8.315, 10.836, 3.007], [1.921, 8.503, 4.577], [6.053, 8.426, 2.778], [9.378, 7.233, 5.191], [10.047, 9.484, 4.251], [3.201, 9.562, 11.17], [10.467, 8.6, 2.206], [2.985, 3.546, 4.088], [2.388, 1.785, 8.001], [0.494, 3.109, 7.27], [7.015, 7.042, 9.326], [8.098, 0.385, 0.187], [5.023, 6.849, 1.444], [6.154, 8.596, 7.229], [10.941, 5.977, 7.375], [2.07, 5.621, 4.756], [11.062, 6.09, 4.56], [8.651, 7.465, 10.681], [4.345, 0.103, 2.688], [8.739, 9.394, 8.634], [5.577, 2.198, 8.335], [8.147, 7.381, 2.926], [10.133, 6.832, 3.275], [3.624, 11.207, 0.064], [4.041, 5.23, 0.619], [10.993, 8.386, 0.078], [3.766, 1.34, 3.816], [2.754, 1.677, 0.104], [8.298, 8.587, 5.445], [7.923, 1.118, 8.79], [2.946, 7.42, 6.194], [4.869, 4.307, 6.177]], "N": [[3.849, 10.053, 8.717], [6.489, 1.897, 5.931], [7.806, 10.733, 6.413], [8.307, 1.329, 0.494], [1.643, 10.962, 5.462], [11.173, 9.305, 2.069], [9.699, 5.625, 0.682], [7.417, 0.938, 4.012], [1.166, 4.757, 9.985], [4.199, 6.556, 7.657], [10.271, 10.163, 4.967]], "Si": [[3.643, 6.136, 9.238], [1.482, 9.07, 2.186], [4.055, 11.194, 7.488], [4.875, 4.747, 2.728], [6.468, 2.889, 7.355], [5.166, 8.6, 6.1], [2.386, 10.845, 9.443], [7.307, 2.697, 4.583], [1.966, 0.638, 2.209], [8.753, 7.219, 7.473], [11.068, 9.16, 9.246], [0.091, 11.369, 4.677], [9.881, 6.613, 10.665], [9.476, 3.954, 6.995], [8.686, 2.494, 10.717], [9.309, 4.583, 3.587], [1.129, 11.056, 7.143], [8.069, 4.824, 9.295], [1.591, 7.163, 11.15], [0.92, 5.953, 2.495], [11.11, 4.022, 9.492], [11.312, 10.581, 0.896], [5.59, 4.213, 10.926], [9.586, 10.349, 6.572], [8.267, 4.711, 1.191], [2.582, 3.638, 1.508], [9.276, 1.557, 1.921], [10.466, 1.382, 8.389], [10.661, 4.166, 0.959], [0.198, 1.703, 0.147], [3.141, 7.194, 2.969], [2.837, 8.603, 8.446], [6.559, 0.192, 5.594], [6.989, 5.035, 5.288], [3.134, 10.547, 4.594], [5.667, 5.695, 7.942]]}}, "run_times": ["melt and quenches on learned NEPs in LAMMPS, and an anneal on PET-MAD-S 1.6, 6 runs (120 to 125 atoms): 3,847 to 4,624 s each on 4 vCPUs (Intel Xeon).", "r²SCAN+rVV10 relaxation in VASP, 6 runs (120 to 125 atoms): 338 to 1,102 s each on 16 vCPUs (AMD EPYC, Intel Xeon).", "r²SCAN response to a field in VASP, 2 runs (120 to 121 atoms): 1,361 to 1,588 s each on 16 vCPUs (AMD EPYC).", "r²SCAN response to a field in VASP (again, by damped steps, as the Born charges had missed their sum rule), 2 runs (120 to 121 atoms): 1,762 to 10,618 s each on 16 vCPUs (AMD EPYC, Intel Xeon).", "r²SCAN+rVV10 force constants in VASP, 2 runs (120 to 121 atoms): 735 to 749 s each on 16 vCPUs (AMD EPYC, Intel Xeon).", "r²SCAN+rVV10 elastic constants in VASP, 6 runs (120 to 125 atoms): 908 to 1,532 s each on 16 vCPUs (AMD EPYC, Intel Xeon).", "HSE06 levels in VASP, 4 runs (120 to 125 atoms): 110 to 1,088 s each on 16 vCPUs (AMD EPYC, Intel Xeon).", "r²SCAN optical spectrum in VASP, 4 runs (120 to 125 atoms): 469 to 959 s each on 16 vCPUs (AMD EPYC).", "r²SCAN response to a field in VASP, with no result, 2 runs: 86 to 92 s each on 16 vCPUs (AMD EPYC)."]}